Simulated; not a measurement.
{"formula": "Ag2TaNbO6", "space_group": "P4/mmm", "property": "band gap", "method": {"name": "HSE06, without phonons or spin–orbit coupling, but for the values that name the coupling", "program": "dft", "known_error": "In our tests on 25 oxides of early transition metals to which it gave 2 to 4 eV, HSE06 missed the measured gap, mostly an edge of absorption, by 0.4 eV on average, and was usually too wide."}, "notes": ["The change that spin–orbit coupling makes to the gap is from HSE06 made self-consistent with it."], "caution": "The crystal's structure or ground state is in some doubt; see the notes after the results.", "values": {"band_gap_eV": 2.78, "gap_type": "indirect", "valence_top_at": "M", "conduction_bottom_at": "Γ", "least_direct_gap_eV": 3.05, "least_direct_gap_at": "X", "band_gap_with_spin_orbit_eV": 2.77, "least_direct_gap_with_spin_orbit_eV": 2.95}, "structure": {"cell": {"a": 3.959, "c": 7.919}, "sites": [["Ag", "2g", 0, 0, 0.2511], ["Ta", "1c", 0.5, 0.5, 0], ["Nb", "1d", 0.5, 0.5, 0.5], ["O", "2e", 0, 0.5, 0.5], ["O", "2f", 0, 0.5, 0], ["O", "2h", 0.5, 0.5, 0.2499]], "relaxed_in": "r²SCAN", "starting_structure": "a calculated one from the Materials Project"}, "ground_state": {"method": "r²SCAN", "program": "dft", "energy_above_hull_meV_per_atom": 31, "band_gap_eV": 1.87, "band_gap_with_spin_orbit_eV": 1.85, "magnetic_order": "none"}, "notes_on_the_results": {"notes": ["The remaining notes are on the crystal's structure and ground state.", "Another structure of this formula, one from the Materials Project in space group P2_12_12, lies 21 meV per atom below the crystal."]}, "run_times": {"this_property": ["HSE06 single point (10 atoms, 64 k-points): 8 s on 16 vCPUs (AMD EPYC).", "HSE06 single point with band energies (10 atoms, 75 k-points, bands at 2 k-points): 11 s on 16 vCPUs (AMD EPYC).", "HSE06+SOC single point with band energies (10 atoms, 75 k-points, bands at 2 k-points): 61 s on 16 vCPUs (AMD EPYC).", "Together these used 21 vCPU-minutes."]}}